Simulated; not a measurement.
{"material": "amorphous SiO₂/largely crystalline HfO₂ with an oxide layer of B", "family": "dipole layers between amorphous silica and largely crystalline hafnia", "design": {"dopant": "B", "codopant": null, "share": 50}, "added_cations_1e14_per_cm2": {"B": 7.26}, "method": "Learned potentials made this structure. NEP89 quenched the two films, and PET-MAD relaxed them, and then, with every mass set to 25 u, melted the middle of the stack at 5000 K, held it at 3200 K for 4.5 ps, cooled it to 1400 K in 9 ps and then to 100 K, and relaxed it. r²SCAN at 500 eV (PAW, Γ point, dipole correction) then relaxed it for up to 12 steps, towards 0.12 eV/Å. Atoms tagged 0 stayed where the potentials put them, and those tagged 2 moved as one body. A threshold shift is the vacuum step of a blank, which is the same stack with a layer of HfO₂, less this stack's.", "check_against_measurements": "This method missed its check: for six elements, differences between mean shifts were 0.32 V off, where 0.25 was allowed and predicting no change gives 0.44. That supports a large change's direction, and not its size. The other quantities are unchecked. No measured shift was compared for B.", "limits": "There is no silicon channel, gate metal or fixed charge, and the layer was put at the interface by hand. The potentials have no explicit long-range electrostatics. PET-MAD's energies favour large dipoles more than r²SCAN's do, so it probably exaggerates differences between layers. The slab's free faces can set its gap.", "note": "This is one small glass. Its step scatters by about 0.8 V from glass to glass, so only the mean of many is a prediction. A state's shares are as the DFT code divides it among the atoms, and another division would give other shares.", "caution": "Some of these results are doubtful; see the notes after them.", "zero_of_the_shifts": "The blank only adds HfO₂ to HfO₂, which should shift nothing, yet its vacuum step lies 0.26 ± 0.05 V from that of the stack with no layer, for an unknown cause. So the zero of these shifts is unsure by about that much, and those from the blank were mostly more negative than the measured ones. This layer's mean shift is negative from the blank and positive from the stack with no layer, so the calculation doesn't show which way it moves a threshold.", "threshold_shift_of_all_cells_V": {"mean": -0.07, "standard_error": 0.08, "cells": 127, "mean_from_the_stack_with_no_layer": 0.189}, "r2SCAN": {"vacuum_step_hafnia_less_silica_eV": -2.052, "slab_gap_eV": 3.957, "highest_filled_state_shares": {"Si": 0.01, "O": 0.95, "Hf": 0.02, "B": 0.03}, "lowest_empty_state_shares": {"Si": 0.0, "O": 0.39, "Hf": 0.61, "B": 0.0}, "threshold_shift_V": 1.091, "largest_force_left_eV_per_angstrom": 0.328, "dopants": {"B": {"effective_coordination_number": 3.09, "oxygen_bond_angstrom": 1.383, "share_of_its_oxygens_on_Si": 0.3, "share_of_its_oxygens_on_Hf": 0.61}}, "Si_O_Si_bridges": 44, "oxygens_on_one_Si": 8, "O_O_bonds": 0}, "structure_from_the_learned_potentials": {"cell_angstrom": [10.5, 10.5, 29.0], "elements": "Si O Si O O Si Si O Si O O O O Si O Si O O O O Si O Si O O Si Si Si O O O O Si O O Si O O O Si O O O Si O Si O O O O O O O Si Si O O O O O O O Si Si Si O Si O O Si O O Hf Hf Hf Hf Hf O O O Hf Hf O Hf Hf O O O O O O Hf O O O O O O Hf Hf O Hf O O O O O O Hf O O O Hf O Hf O Hf Hf O O O O O Hf O Hf O O O O O Hf Hf O Hf Hf O O O O O O O O O O B B O O O B B B O O B O O O O B B O", "tags": "11110010100100000000010111100001010100101010001010110011000111111111001122212222211122112112121211111212111212122212112122121212122112212111212211111111111111111111", "positions_angstrom": [[7.965, 5.273, 8.816], [3.979, 3.919, 12.037], [1.655, 1.057, 11.71], [1.558, 3.286, 13.844], [0.617, 8.298, 5.944], [5.634, 7.336, 8.625], [3.713, 5.538, 12.236], [6.863, 6.361, 9.075], [0.056, 8.967, 12.169], [8.092, 10.269, 8.021], [0.619, 5.64, 6.08], [5.0, 8.003, 9.944], [3.835, 1.949, 5.454], [0.667, 4.243, 6.91], [4.625, 6.351, 7.799], [8.202, 0.136, 6.426], [4.425, 3.103, 7.696], [7.179, 9.641, 5.614], [0.771, 4.534, 8.509], [8.822, 2.155, 8.655], [4.677, 1.736, 8.534], [3.178, 6.368, 10.913], [8.435, 2.931, 7.288], [2.516, 8.75, 9.91], [7.11, 4.99, 12.609], [3.509, 7.903, 13.805], [4.295, 2.37, 11.563], [1.352, 7.004, 6.54], [7.817, 1.752, 6.303], [5.42, 7.312, 5.453], [9.778, 3.491, 6.588], [10.474, 9.083, 10.528], [3.579, 0.453, 6.097], [8.456, 2.889, 12.048], [2.006, 3.444, 6.478], [3.614, 7.94, 10.786], [9.753, 10.49, 5.946], [1.272, 7.04, 8.174], [3.764, 8.548, 12.306], [5.799, 8.831, 6.019], [5.201, 6.243, 12.359], [2.869, 7.014, 5.992], [3.188, 1.352, 12.251], [7.788, 0.97, 9.069], [6.238, 1.427, 8.858], [0.658, 9.84, 6.442], [8.373, 4.673, 10.245], [2.009, 0.063, 5.887], [9.251, 6.074, 8.228], [0.725, 9.852, 8.051], [7.865, 0.732, 10.7], [5.836, 2.014, 11.92], [3.978, 0.544, 7.675], [3.627, 3.347, 6.3], [0.486, 6.043, 11.95], [1.58, 0.623, 10.155], [5.976, 8.555, 7.612], [4.214, 4.76, 5.701], [7.401, 4.099, 7.811], [0.818, 7.526, 12.535], [9.143, 8.761, 12.922], [4.05, 2.106, 9.983], [8.418, 4.47, 11.843], [0.242, 6.015, 8.882], [7.428, 1.62, 12.031], [3.067, 6.33, 13.564], [1.198, 9.65, 9.594], [1.589, 4.852, 12.106], [4.566, 9.791, 5.536], [4.319, 6.324, 6.196], [7.663, 1.064, 13.529], [0.191, 6.326, 10.413], [6.887, 4.339, 22.015], [9.475, 2.585, 23.114], [4.224, 9.588, 23.107], [2.68, 4.049, 18.208], [9.477, 9.585, 23.111], [8.328, 0.839, 23.54], [5.478, 6.086, 21.531], [2.757, 6.088, 21.726], [1.641, 4.338, 22.018], [5.667, 6.166, 19.203], [4.231, 7.582, 19.584], [10.354, 2.526, 19.431], [9.474, 6.084, 23.113], [5.518, 4.341, 23.49], [1.37, 7.786, 19.874], [1.248, 4.28, 19.796], [0.268, 7.84, 23.48], [3.623, 9.9, 19.133], [2.513, 9.063, 14.483], [1.641, 7.839, 22.01], [9.165, 4.203, 19.052], [8.327, 4.338, 23.542], [7.241, 7.386, 12.696], [0.268, 4.334, 23.488], [2.364, 0.674, 15.786], [6.29, 0.819, 19.872], [2.844, 7.939, 18.248], [1.455, 2.468, 15.576], [6.181, 6.22, 15.623], [6.89, 7.833, 22.012], [6.281, 9.475, 17.635], [2.754, 2.59, 21.73], [7.272, 5.47, 17.974], [2.62, 3.91, 16.305], [6.728, 7.805, 19.905], [0.23, 2.58, 21.532], [5.621, 2.656, 19.327], [8.008, 6.084, 21.72], [9.399, 7.963, 19.156], [5.475, 2.596, 21.531], [6.891, 0.838, 22.012], [2.754, 9.589, 21.719], [2.51, 0.583, 18.06], [5.517, 0.84, 23.479], [10.436, 9.728, 19.499], [5.535, 9.431, 19.448], [8.328, 7.831, 23.54], [8.036, 3.86, 15.437], [8.003, 2.59, 21.725], [3.078, 7.842, 23.537], [1.392, 0.851, 19.877], [4.225, 2.59, 23.116], [3.84, 2.157, 18.399], [1.638, 0.838, 22.012], [9.339, 0.853, 19.278], [3.077, 0.837, 23.538], [8.381, 8.569, 17.037], [0.226, 9.589, 21.526], [5.518, 7.839, 23.483], [8.014, 5.728, 15.954], [8.203, 1.867, 15.272], [3.077, 4.342, 23.547], [4.226, 6.089, 23.116], [0.224, 6.122, 19.265], [5.477, 9.584, 21.524], [9.584, 6.517, 17.394], [3.274, 9.349, 16.75], [6.807, 4.396, 19.957], [0.233, 6.084, 21.533], [1.169, 2.409, 17.834], [0.268, 0.833, 23.486], [8.0, 9.586, 21.73], [1.865, 6.075, 18.065], [1.124, 9.521, 17.959], [1.347, 3.545, 12.558], [6.518, 6.226, 12.593], [4.641, 7.823, 14.963], [10.092, 1.921, 15.481], [7.161, 3.025, 18.133], [7.474, 9.668, 17.037], [2.723, 9.805, 15.598], [7.697, 4.248, 18.7], [4.57, 6.892, 17.232], [0.979, 2.553, 11.702], [9.057, 7.716, 17.832], [0.872, 10.366, 12.56], [9.662, 5.28, 12.504], [7.79, 0.314, 16.414], [8.694, 6.994, 14.543], [5.104, 6.972, 15.945], [8.382, 7.687, 13.425], [4.41, 4.534, 19.098]]}, "structure_after_r2SCAN": {"cell_angstrom": [10.5, 10.5, 29.0], "elements": "Si O Si O O Si Si O Si O O O O Si O Si O O O O Si O Si O O Si Si Si O O O O Si O O Si O O O Si O O O Si O Si O O O O O O O Si Si O O O O O O O Si Si Si O Si O O Si O O Hf Hf Hf Hf Hf O O O Hf Hf O Hf Hf O O O O O O Hf O O O O O O Hf Hf O Hf O O O O O O Hf O O O Hf O Hf O Hf Hf O O O O O Hf O Hf O O O O O Hf Hf O Hf Hf O O O O O O O O O O B B O O O B B B O O B O O O O B B O", "tags": "11110010100100000000010111100001010100101010001010110011000111111111001122212222211122112112121211111212111212122212112122121212122112212111212211111111111111111111", "positions_angstrom": [[7.959, 5.269, 8.816], [3.994, 3.816, 11.987], [1.689, 0.966, 11.671], [0.983, 3.155, 13.793], [0.617, 8.298, 5.944], [5.634, 7.336, 8.625], [3.791, 5.417, 12.083], [6.863, 6.361, 9.075], [0.071, 8.902, 12.138], [8.092, 10.269, 8.021], [0.619, 5.64, 6.08], [4.998, 7.987, 9.938], [3.835, 1.949, 5.454], [0.667, 4.243, 6.91], [4.625, 6.351, 7.799], [8.202, 0.136, 6.426], [4.425, 3.103, 7.696], [7.179, 9.641, 5.614], [0.771, 4.534, 8.509], [8.822, 2.155, 8.655], [4.677, 1.736, 8.534], [3.183, 6.221, 10.782], [8.435, 2.931, 7.288], [2.504, 8.62, 9.81], [7.089, 4.948, 12.634], [3.491, 7.668, 13.652], [4.312, 2.264, 11.562], [1.352, 7.004, 6.54], [7.817, 1.752, 6.303], [5.42, 7.312, 5.453], [9.778, 3.491, 6.588], [10.499, 9.036, 10.505], [3.579, 0.453, 6.097], [8.433, 2.84, 12.016], [2.006, 3.444, 6.478], [3.581, 7.813, 10.686], [9.753, 10.49, 5.946], [1.272, 7.04, 8.174], [3.688, 8.4, 12.207], [5.799, 8.831, 6.019], [5.231, 6.191, 12.163], [2.869, 7.014, 5.992], [3.191, 1.283, 12.29], [7.788, 0.97, 9.069], [6.238, 1.427, 8.858], [0.658, 9.84, 6.442], [8.328, 4.658, 10.249], [2.009, 0.063, 5.887], [9.246, 6.066, 8.228], [0.725, 9.852, 8.051], [7.868, 0.691, 10.697], [5.839, 1.914, 11.95], [3.978, 0.544, 7.675], [3.627, 3.347, 6.3], [0.438, 5.965, 11.935], [1.693, 0.504, 10.138], [5.976, 8.555, 7.612], [4.214, 4.76, 5.701], [7.401, 4.099, 7.811], [0.793, 7.446, 12.52], [9.128, 8.75, 12.836], [4.044, 2.03, 9.99], [8.377, 4.418, 11.837], [0.238, 6.01, 8.874], [7.443, 1.55, 12.054], [3.099, 6.096, 13.424], [1.22, 9.573, 9.56], [1.466, 4.717, 12.066], [4.566, 9.791, 5.536], [4.319, 6.324, 6.196], [7.692, 1.016, 13.564], [0.166, 6.296, 10.407], [7.004, 3.82, 21.666], [9.591, 2.066, 22.765], [4.34, 9.069, 22.757], [2.801, 3.617, 17.859], [9.593, 9.066, 22.762], [8.444, 0.32, 23.19], [5.594, 5.567, 21.182], [2.873, 5.568, 21.377], [1.757, 3.82, 21.669], [5.759, 5.667, 18.91], [4.344, 7.098, 19.256], [10.462, 2.073, 19.092], [9.59, 5.565, 22.764], [5.635, 3.822, 23.141], [1.53, 7.259, 19.549], [1.367, 3.803, 19.488], [0.384, 7.321, 23.131], [3.718, 9.418, 18.844], [2.394, 8.669, 14.359], [1.757, 7.32, 21.661], [9.264, 3.719, 18.647], [8.443, 3.82, 23.193], [7.236, 7.357, 12.613], [0.384, 3.815, 23.138], [2.286, 0.304, 15.543], [6.422, 0.31, 19.502], [2.93, 7.502, 17.926], [1.362, 2.097, 15.356], [6.231, 5.972, 15.352], [7.006, 7.314, 21.662], [6.402, 8.854, 17.308], [2.87, 2.071, 21.381], [7.35, 5.034, 17.659], [2.753, 3.389, 15.966], [6.838, 7.293, 19.576], [0.346, 2.062, 21.183], [5.762, 2.131, 18.944], [8.125, 5.565, 21.371], [9.544, 7.401, 19.082], [5.591, 2.077, 21.181], [7.007, 0.319, 21.663], [2.87, 9.07, 21.369], [2.617, 0.151, 17.778], [5.633, 0.321, 23.13], [10.481, 9.281, 19.149], [5.618, 8.914, 19.11], [8.444, 7.312, 23.19], [8.193, 3.717, 15.129], [8.119, 2.071, 21.376], [3.194, 7.323, 23.188], [1.459, 0.347, 19.545], [4.341, 2.071, 22.767], [4.001, 1.655, 18.066], [1.754, 0.319, 21.663], [9.417, 0.429, 18.988], [3.194, 0.318, 23.188], [8.73, 8.473, 17.151], [0.342, 9.07, 21.177], [5.634, 7.32, 23.134], [8.081, 5.534, 15.681], [8.126, 1.721, 15.394], [3.193, 3.822, 23.198], [4.342, 5.57, 22.767], [0.352, 5.638, 18.959], [5.593, 9.065, 21.174], [9.637, 6.188, 17.14], [3.363, 9.051, 16.49], [6.952, 3.825, 19.576], [0.349, 5.564, 21.184], [1.357, 2.001, 17.591], [0.384, 0.314, 23.137], [8.116, 9.066, 21.38], [1.95, 5.581, 17.716], [1.22, 9.019, 17.67], [1.13, 3.439, 12.495], [6.529, 6.193, 12.513], [4.707, 7.619, 14.715], [10.004, 1.686, 15.765], [7.273, 2.57, 17.62], [7.6, 9.298, 16.869], [2.681, 9.469, 15.393], [7.809, 3.788, 18.301], [4.518, 6.483, 16.876], [0.997, 2.434, 11.584], [9.197, 7.339, 17.739], [0.896, 10.297, 12.55], [9.593, 5.262, 12.5], [7.749, -0.036, 16.259], [8.687, 7.038, 14.482], [5.132, 6.695, 15.65], [8.367, 7.69, 13.346], [4.544, 4.027, 18.761]]}, "notes_on_the_results": {"known_limit": "The melt's height was fixed by an assumed volume for each oxide, mostly near its crystal's, so the added thickness largely repeats that input, and says little about which volumes suit a glass. Also, the blank's own HfO₂ opens about two Si–O–Si bridges a cell, and leaves about four more oxygens on one Si, so a gain in bridges against the blank needn't mean that a layer makes any. "}, "run_times": ["melt and quench of 2 cells with the learned potential PET-MAD, 64 runs (164 atoms): 2,351 to 4,803 s each on 4 vCPUs (AMD EPYC, Intel Xeon).", "r²SCAN relaxation, 128 runs (164 atoms): 96 to 655 s each on 16 vCPUs (AMD EPYC, Intel Xeon).", "HSE06 single point, 4 runs (164 atoms): 414 to 902 s each on 16 vCPUs (AMD EPYC, Intel Xeon)."]}